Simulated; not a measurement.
{"formula": "La2(HPO3)3", "space_group": "Pnma", "property": "band gap", "method": {"name": "HSE06, without phonons or spin–orbit coupling, but for the values that name the coupling", "program": "dft"}, "notes": ["HSE06's band edges were sought on its k-mesh, at points where the ground state's bands lie at or near their edges, and where its own levels pointed to a narrower gap. So a place that symmetry doesn't fix is usually taken from those bands, and is only rough.", "Coordinates of k are in the reciprocal axes of the conventional cell."], "values": {"band_gap_eV": 7.29, "gap_type": "indirect, but nearly direct", "valence_top_at": "near k = (0, 0, 0.33)", "conduction_bottom_at": "Γ", "least_direct_gap_eV": 7.3, "least_direct_gap_at": "Γ", "band_gap_with_spin_orbit_eV": 7.24}, "structure": {"cell": {"a": 8.31, "b": 14.621, "c": 7.071}, "sites": [["La", "8d", 0.1999, 0.0731, 0.1513], ["H", "4c", 0.3787, 0.25, 0.5584], ["H", "8d", 0.1075, 0.1854, 0.732], ["P", "4c", 0.4662, 0.25, 0.3882], ["P", "8d", 0.0495, 0.1023, 0.6639], ["O", "4c", 0.1468, 0.25, 0.0709], ["O", "8d", 0.0667, 0.0316, 0.8266], ["O", "8d", 0.0733, 0.6606, 0.7872], ["O", "8d", 0.1253, 0.6128, 0.3888], ["O", "8d", 0.1622, 0.0716, 0.5042]], "relaxed_in": "r²SCAN", "starting_structure": "a measured one from the Crystallography Open Database"}, "ground_state": {"method": "r²SCAN", "program": "dft", "energy_above_hull_meV_per_atom": 38, "band_gap_eV": 5.36, "magnetic_order": "none"}, "notes_on_the_results": {"notes": ["At their nearest, the two edges' k-points lie 0.30 Å⁻¹ apart.", "The gap with spin–orbit coupling is HSE06's, less the 0.05 eV that the coupling takes from the gap in r²SCAN on this structure."], "on_the_method": {"known_error": "In our tests on 19 crystals other than halides to which it gave over 6 eV, HSE06 missed the measured gap, mostly an edge of absorption, by 0.65 eV on average, and was usually too narrow."}}, "run_times": {"this_property": ["HSE06 single point with band energies (68 atoms, 8 k-points, bands at 6 k-points): 50 s on 32 vCPUs (AMD EPYC).", "r²SCAN+SOC single point with band energies (68 atoms, 12 k-points, with a search for the band edges over many further k-points): 65 s on 16 vCPUs (AMD EPYC).", "Together these used 44 vCPU-minutes.", "Of these, the runs added for a study of the band edges with spin–orbit coupling (methods run: r²SCAN+SOC) used 17 vCPU-minutes.", "A calculation may also rest on runs that weren't added for it."]}}